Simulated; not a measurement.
{"formula": "FeGa2(PO4)3", "space_group": "C2", "property": "infrared spectrum", "method": {"name": "r²SCAN+U (U = 2.5 eV on Fe), from the harmonic vibrations at Γ and the Born charges, with those charges from Berry phases, and with the electronic permittivity in HSE06", "program": "dft", "known_error": "In our tests of r²SCAN on 200 measured infrared and Raman lines of 41 crystals, half of the frequencies were within 1.6% and nine in ten within 7%, soft ones worst, but no intensity was compared with a measurement; none of those tests was on a magnet."}, "notes": ["In our tests HSE06's electronic permittivity was 5% below the measured one in MnO, and 7 to 25% below PBEsol+U's in four oxides.", "By symmetry, the optical modes are 25A + 26B, seen in both Raman and infrared spectra.", "Only a few kinds of bond are examined in naming a mode's motion, so it may also stretch others.", "The lines are at their harmonic, transverse frequencies. Stability away from Γ wasn't calculated. Intensities are areas, averaged over directions and for a mole of the formula as it's written. A relative one has the largest as 100. Brackets give the direction of the field that is absorbed. Only the main shares of the kinetic energy are given.", "The remaining notes are on the crystal's structure and ground state.", "In our tests on oxides, the gap in r²SCAN with a U missed measured ones by 0.5 eV on average, and was about as often too wide as too narrow.", "r²SCAN+U can choose the wrong magnetic order, or give one to a crystal that really has none."], "caution": "Some of these results are doubtful; see the notes after them.", "values": {"infrared_active_lines": 51, "strongest_line_cm-1": 1043, "its_intensity_km_per_mol": 2528, "total_intensity_km_per_mol": 14439, "highest_polar_longitudinal_frequency_cm-1": 1191, "lines": [{"frequency_cm-1": 50, "symmetry": "B (⊥ b)", "relative_intensity": 0, "raman_active": true, "kinetic_energy": "O 47%, Ga 26%, P 16%"}, {"frequency_cm-1": 90, "symmetry": "A (∥ b)", "relative_intensity": 0, "raman_active": true, "kinetic_energy": "O 54%, P 20%", "motion": "shifts PO₄ groups"}, {"frequency_cm-1": 92, "symmetry": "B (⊥ b)", "relative_intensity": 0, "raman_active": true, "kinetic_energy": "O 41%, Ga 32%, P 18%"}, {"frequency_cm-1": 111, "symmetry": "B (⊥ b)", "relative_intensity": 0, "raman_active": true, "kinetic_energy": "O 90%", "motion": "turns PO₄ groups"}, {"frequency_cm-1": 112, "symmetry": "A (∥ b)", "relative_intensity": 0, "raman_active": true, "kinetic_energy": "O 75%, Ga 19%", "motion": "turns PO₄ groups"}, {"frequency_cm-1": 123, "symmetry": "B (⊥ b)", "relative_intensity": 0, "raman_active": true, "kinetic_energy": "O 81%", "motion": "turns PO₄ groups"}, {"frequency_cm-1": 131, "symmetry": "A (∥ b)", "relative_intensity": 0, "raman_active": true, "kinetic_energy": "O 70%, P 16%"}, {"frequency_cm-1": 140, "symmetry": "B (⊥ b)", "relative_intensity": 0, "raman_active": true, "kinetic_energy": "O 67%"}, {"frequency_cm-1": 140, "symmetry": "A (∥ b)", "relative_intensity": 0, "raman_active": true, "kinetic_energy": "O 66%, P 23%", "motion": "shifts PO₄ groups"}, {"frequency_cm-1": 176, "symmetry": "B (⊥ b)", "relative_intensity": 1, "raman_active": true, "kinetic_energy": "O 84%", "motion": "turns PO₄ groups"}, {"frequency_cm-1": 178, "symmetry": "A (∥ b)", "relative_intensity": 2, "raman_active": true, "kinetic_energy": "O 78%", "motion": "turns PO₄ groups"}, {"frequency_cm-1": 188, "symmetry": "A (∥ b)", "relative_intensity": 0, "raman_active": true, "kinetic_energy": "Ga 54%, Fe 26%, O 20%"}, {"frequency_cm-1": 200, "symmetry": "B (⊥ b)", "relative_intensity": 9, "raman_active": true, "kinetic_energy": "O 72%, Ga 17%", "motion": "turns PO₄ groups"}, {"frequency_cm-1": 236, "symmetry": "A (∥ b)", "relative_intensity": 4, "raman_active": true, "kinetic_energy": "Ga 62%, O 30%"}, {"frequency_cm-1": 237, "symmetry": "B (⊥ b)", "relative_intensity": 5, "raman_active": true, "kinetic_energy": "Fe 37%, Ga 35%, O 28%"}, {"frequency_cm-1": 288, "symmetry": "A (∥ b)", "relative_intensity": 0, "raman_active": true, "kinetic_energy": "O 95%"}, {"frequency_cm-1": 291, "symmetry": "A (∥ b)", "relative_intensity": 0, "raman_active": true, "kinetic_energy": "O 79%, Ga 16%"}, {"frequency_cm-1": 304, "symmetry": "B (⊥ b)", "relative_intensity": 0, "raman_active": true, "kinetic_energy": "O 83%"}, {"frequency_cm-1": 362, "symmetry": "B (⊥ b)", "relative_intensity": 21, "raman_active": true, "kinetic_energy": "O 57%, Ga 21%"}, {"frequency_cm-1": 363, "symmetry": "A (∥ b)", "relative_intensity": 17, "raman_active": true, "kinetic_energy": "O 55%, Fe 17%, Ga 16%"}, {"frequency_cm-1": 367, "symmetry": "B (⊥ b)", "relative_intensity": 5, "raman_active": true, "kinetic_energy": "O 52%, Ga 23%"}, {"frequency_cm-1": 389, "symmetry": "A (∥ b)", "relative_intensity": 2, "raman_active": true, "kinetic_energy": "O 79%, P 16%"}, {"frequency_cm-1": 401, "symmetry": "B (⊥ b)", "relative_intensity": 3, "raman_active": true, "kinetic_energy": "O 78%, P 17%"}, {"frequency_cm-1": 415, "symmetry": "B (⊥ b)", "relative_intensity": 16, "raman_active": true, "kinetic_energy": "O 65%, Ga 16%"}, {"frequency_cm-1": 420, "symmetry": "A (∥ b)", "relative_intensity": 0, "raman_active": true, "kinetic_energy": "O 94%", "motion": "bends PO₄ groups"}, {"frequency_cm-1": 442, "symmetry": "B (⊥ b)", "relative_intensity": 5, "raman_active": true, "kinetic_energy": "O 86%", "motion": "bends PO₄ groups"}, {"frequency_cm-1": 445, "symmetry": "A (∥ b)", "relative_intensity": 1, "raman_active": true, "kinetic_energy": "O 87%", "motion": "bends PO₄ groups"}, {"frequency_cm-1": 448, "symmetry": "A (∥ b)", "relative_intensity": 2, "raman_active": true, "kinetic_energy": "O 90%", "motion": "bends PO₄ groups"}, {"frequency_cm-1": 461, "symmetry": "A (∥ b)", "relative_intensity": 0, "raman_active": true, "kinetic_energy": "O 75%, Ga 22%"}, {"frequency_cm-1": 469, "symmetry": "B (⊥ b)", "relative_intensity": 0, "raman_active": true, "kinetic_energy": "O 65%, Fe 23%"}, {"frequency_cm-1": 592, "symmetry": "B (⊥ b)", "relative_intensity": 4, "raman_active": true, "kinetic_energy": "O 57%, P 35%", "motion": "bends PO₄ groups"}, {"frequency_cm-1": 593, "symmetry": "A (∥ b)", "relative_intensity": 2, "raman_active": true, "kinetic_energy": "O 59%, P 34%", "motion": "bends PO₄ groups"}, {"frequency_cm-1": 594, "symmetry": "B (⊥ b)", "relative_intensity": 15, "raman_active": true, "kinetic_energy": "O 55%, P 34%", "motion": "bends PO₄ groups"}, {"frequency_cm-1": 638, "symmetry": "B (⊥ b)", "relative_intensity": 3, "raman_active": true, "kinetic_energy": "O 59%, P 31%", "motion": "bends PO₄ groups"}, {"frequency_cm-1": 640, "symmetry": "A (∥ b)", "relative_intensity": 6, "raman_active": true, "kinetic_energy": "O 66%, P 26%", "motion": "bends PO₄ groups"}, {"frequency_cm-1": 648, "symmetry": "B (⊥ b)", "relative_intensity": 5, "raman_active": true, "kinetic_energy": "O 69%, P 25%", "motion": "bends PO₄ groups"}, {"frequency_cm-1": 655, "symmetry": "A (∥ b)", "relative_intensity": 2, "raman_active": true, "kinetic_energy": "O 65%, P 27%", "motion": "bends PO₄ groups"}, {"frequency_cm-1": 662, "symmetry": "B (⊥ b)", "relative_intensity": 4, "raman_active": true, "kinetic_energy": "O 64%, P 26%", "motion": "bends PO₄ groups"}, {"frequency_cm-1": 668, "symmetry": "A (∥ b)", "relative_intensity": 1, "raman_active": true, "kinetic_energy": "O 64%, P 26%", "motion": "bends PO₄ groups"}, {"frequency_cm-1": 1007, "symmetry": "B (⊥ b)", "relative_intensity": 89, "raman_active": true, "kinetic_energy": "O 64%, P 36%", "motion": "stretches P–O antisymmetrically"}, {"frequency_cm-1": 1014, "symmetry": "A (∥ b)", "relative_intensity": 32, "raman_active": true, "kinetic_energy": "O 64%, P 36%", "motion": "stretches P–O antisymmetrically"}, {"frequency_cm-1": 1040, "symmetry": "B (⊥ b)", "relative_intensity": 31, "raman_active": true, "kinetic_energy": "O 79%, P 20%", "motion": "stretches P–O"}, {"frequency_cm-1": 1042, "symmetry": "A (∥ b)", "relative_intensity": 29, "raman_active": true, "kinetic_energy": "O 83%, P 16%", "motion": "stretches P–O"}, {"frequency_cm-1": 1043, "symmetry": "B (⊥ b)", "relative_intensity": 100, "raman_active": true, "kinetic_energy": "O 67%, P 32%", "motion": "stretches P–O antisymmetrically"}, {"frequency_cm-1": 1048, "symmetry": "A (∥ b)", "relative_intensity": 17, "raman_active": true, "kinetic_energy": "O 83%, P 17%", "motion": "stretches P–O"}, {"frequency_cm-1": 1049, "symmetry": "B (⊥ b)", "relative_intensity": 19, "raman_active": true, "kinetic_energy": "O 68%, P 32%", "motion": "stretches P–O antisymmetrically"}, {"frequency_cm-1": 1054, "symmetry": "B (⊥ b)", "relative_intensity": 63, "raman_active": true, "kinetic_energy": "O 78%, P 21%", "motion": "stretches P–O"}, {"frequency_cm-1": 1056, "symmetry": "A (∥ b)", "relative_intensity": 8, "raman_active": true, "kinetic_energy": "O 81%, P 18%", "motion": "stretches P–O"}, {"frequency_cm-1": 1063, "symmetry": "A (∥ b)", "relative_intensity": 42, "raman_active": true, "kinetic_energy": "O 83%, P 16%", "motion": "stretches P–O"}, {"frequency_cm-1": 1177, "symmetry": "A (∥ b)", "relative_intensity": 0, "raman_active": true, "kinetic_energy": "O 63%, P 36%", "motion": "stretches P–O antisymmetrically"}, {"frequency_cm-1": 1182, "symmetry": "B (⊥ b)", "relative_intensity": 0, "raman_active": true, "kinetic_energy": "O 64%, P 36%", "motion": "stretches P–O antisymmetrically"}]}, "structure": {"cell": {"a": 8.647, "b": 4.902, "c": 11.158, "beta": 90.45}, "sites": [["Fe", "2a", 0, -0.0052, 0], ["Ga", "4c", 0.2304, 0.3174, 0.6643], ["P", "2b", 0, 0.0014, 0.5], ["P", "4c", 0.2273, 0.3177, 0.1705], ["O", "4c", 0.0491, 0.1829, 0.6058], ["O", "4c", 0.0701, 0.2051, 0.13], ["O", "4c", 0.1328, 0.816, 0.4596], ["O", "4c", 0.1599, 0.7906, 0.9345], ["O", "4c", 0.2081, 0.6635, 0.7203], ["O", "4c", 0.2055, 0.6178, 0.2061]], "relaxed_in": "r²SCAN+U (U = 2.5 eV on Fe)", "starting_structure": "a calculated one from the Materials Project"}, "ground_state": {"method": "r²SCAN+U", "program": "dft", "energy_above_hull_meV_per_atom": 6, "magnetic_order": "antiferromagnetic"}, "notes_on_the_results": {"notes": ["The second strongest line, at 1007 cm⁻¹, is 89% as strong as the strongest, so a small error could make them change places.", "The Born charges, as means over directions and each element's atoms, are 3.07 for Fe, 3.07 for Ga, 3.90 for P and −1.74 for O. A line's dipole needn't follow from the mean Born charges, since their principal values run from −3.37 to −0.90 for O."]}, "run_times": {"this_property": ["r²SCAN+U finite-difference Γ-point phonons with their ground state (36 atoms, 25 k-points, spin-polarised): 18 min on 16 vCPUs (Intel Xeon).", "r²SCAN+U single point with Berry-phase polarisation, 55 runs (36 atoms, 75 k-points, spin-polarised): 29 s to 2.7 min each on 16 vCPUs, summing to 78 min.", "HSE06 single point (36 atoms, 6 k-points, spin-polarised): 60 s on 16 vCPUs (Intel Xeon).", "HSE06 DFPT permittivity and Born charges with their ground state (36 atoms, 6 k-points, further k-points of its own for the field's response, spin-polarised): 5.2 min on 32 vCPUs (Intel Xeon).", "Together these used 29 vCPU-hours."]}}